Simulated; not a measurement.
{"formula": "LaAg2F6", "space_group": "C2/m", "property": "magnetocrystalline anisotropy and orbital moments", "method": {"name": "r²SCAN with spin–orbit coupling, by second variation with a local stand-in for r²SCAN's exchange–correlation kernel in the spins' response", "program": "dft", "known_error": "On 20 ferromagnetic metals in our tests, given their measured structures and orders, it had the measured easy direction for 15 and the anisotropy constant within a factor of two for 10, but another order can reverse its sign."}, "notes": ["These values belong to the calculated collinear order, which may well not be the real one, and another order would have others.", "The finest k-mesh has 1,920 points, with 94 empty bands and a smearing of 0.1 eV.", "An element's sites are numbered as they come in the structure.", "The remaining notes are on the crystal's structure and ground state.", "Without a U, r²SCAN can turn an insulating oxide or halide with moments into a metal.", "r²SCAN can give a metal moments that are too large, or that the real one lacks, and can choose the wrong order."], "caution": "The crystal's structure or ground state is in some doubt; see the notes after the results.", "values": {"anisotropy_constant_MJ_per_m3": null}, "structure": {"cell": {"a": 11.763, "b": 4.274, "c": 7.569, "beta": 124.77}, "sites": [["Ag", "4i", 0.1852, 0, 0.6304], ["La", "2a", 0, 0, 0], ["F", "4i", 0.005, 0, 0.6961], ["F", "4i", 0.2439, 0, 0.3269], ["F", "4i", 0.3772, 0, 0.955]], "relaxed_in": "r²SCAN", "starting_structure": "a calculated one from the Alexandria database"}, "ground_state": {"method": "r²SCAN", "program": "dft", "energy_above_hull_meV_per_atom": 107, "magnetic_order": "ferromagnetic", "kind_of_order_is_decided_in_this_method": false}, "notes_on_the_results": {"notes": ["None of the figures below is given as a value, since it is an oxide or a halide that comes out as a metal, which is often false and then spoils the anisotropy.", "Spin–orbit coupling is added to the collinear state by second variation. In r²SCAN the spin moments within atomic spheres are Ag 0.32, F1 0.04, F2 0.07, F3 0.06 μB. The net spin moment gives μ₀M = 0.07 T.", "The easiest direction comes out as [0.26 0 1]. Spins along b cost 0.48 meV per magnetic atom more, and along [301], the hardest, 0.69. The barrier between the first two is K = 0.98 MJ/m³, to within about 0.11 from the k-points and their smearing.", "Orbital moments within atomic spheres, in second variation, with the spins along [0.26 0 1] and then along b, and positive where parallel to the atom's spin: Ag 0.072 and 0.062; F1 −0.001 and −0.003; F2 −0.007 and 0.000; F3 −0.001 and −0.003 μB.", "The remaining notes are on the crystal's structure and ground state.", "Started from a learned potential's guess instead, DFT relaxes the crystal into another form, with space group C2/m and 17.34 Å³ per atom, which is 11 meV per atom lower, and which the energy above the hull doesn't count.", "The magnetic order is undecided, since the lowest states are too close to rank with confidence."]}, "run_times": {"this_property": ["r²SCAN single point with force-theorem magnetic anisotropy, 2 runs (9 atoms, 240 k-points, spin-polarised): 33 s and 75 s (1,920-point k-mesh for the non-self-consistent bands) on 16 vCPUs (AMD EPYC).", "pymatgen, Ewald sums of magnetic dipoles: 1 s on 4 vCPUs (AMD EPYC).", "Together these used 29 vCPU-minutes."]}}